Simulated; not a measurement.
{"formula": "Ba2Cu2ZrS5", "space_group": "C2/m", "property": "effective masses", "method": {"name": "r²SCAN without spin–orbit coupling or phonons, as the bare bands' conductivity masses, averaged over each edge's carriers at 300 K", "program": "The DFT code and BoltzTraP2 26.3.1"}, "notes": ["A carrier's mass is the harmonic mean over directions.", "The distance to the next band is the least at one k-point, among the states within 0.1 eV of the edge.", "Coordinates of k are in the reciprocal axes of the conventional cell.", "The remaining notes are on the crystal's structure and ground state.", "r²SCAN puts Cu's and Ag's filled d levels too high, so such a compound's gap is typically 0.6 to 1.1 eV too narrow, and can close."], "caution": "Some of these results are doubtful; see the notes after them.", "values": {"electron_mass_mₑ": 0.64, "electron_masses_by_direction_mₑ": {"along b": 0.33, "at 14° from [10−1]": 0.73, "at 11° from [101]": 3.6}, "electron_density_of_states_mass_mₑ": 0.84, "effective_density_of_conduction_states_at_300_K_per_cm3": 1.9e+19, "conduction_bottom_at": "zone-boundary point k = (1, 0, 0)", "distance_to_the_next_conduction_band_eV": 1.31, "hole_mass_mₑ": 0.81, "hole_masses_by_direction_mₑ": {"along b": 0.44, "at 13° from [10−1]": 1.2, "at 12° from [101]": 1.6}, "hole_density_of_states_mass_mₑ": 0.87, "effective_density_of_valence_states_at_300_K_per_cm3": 2e+19, "valence_top_at": "Γ", "distance_to_the_next_valence_band_eV": 0.06}, "structure": {"cell": {"a": 13.687, "b": 3.954, "c": 9.175, "beta": 116}, "sites": [["Ba", "4i", 0.1784, 0, 0.701], ["Cu", "4i", 0.4496, 0, 0.7099], ["Zr", "2a", 0, 0, 0], ["S", "2d", 0, 0.5, 0.5], ["S", "4i", 0.1423, 0, 0.2995], ["S", "4i", 0.3906, 0, 0.0547]], "relaxed_in": "r²SCAN", "starting_structure": "a calculated one, made by putting other elements into a structure from the Materials Project or the Crystallography Open Database and relaxing it with the learned potential PET-OMat"}, "ground_state": {"method": "r²SCAN", "program": "dft", "energy_above_hull_meV_per_atom": 0, "magnetic_order": "none"}, "notes_on_the_results": {"notes": ["The gap of these bands, 0.33 eV, is well under HSE06's with spin–orbit coupling, 0.96, so their edges may be other states than the real ones, or have other shapes."], "on_the_method": {"known_error": "These bands' gap is far from HSE06's, which our tests don't cover, and a light band's mass can then be off by a factor of two or more."}}, "run_times": {"this_property": ["r²SCAN single point with band energies, 5 runs (10 atoms, 108 k-points): from 9 s (bands at 69 k-points) to 12 s (bands at 320 k-points) on 16 vCPUs (AMD EPYC), summing to 54 s.", "r²SCAN single point with band energies (10 atoms, 108 k-points, bands at 60 k-points): 19 s on 4 vCPUs (AMD EPYC).", "BoltzTraP2, band interpolation and Boltzmann transport (10 atoms, 4 bands, 551 irreducible k-points): 23 s on 4 vCPUs (Intel Xeon).", "Together these used 17 vCPU-minutes."]}}